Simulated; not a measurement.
{"material": "amorphous Al₂Mg₂O₅ on GaN", "family": "amorphous insulators on GaN and silicon carbide", "design": {"channel": "GaN", "host": "Mg", "guest": "Al", "share": 0.5, "nitrogen": 0}, "what": "one periodic stack of amorphous Al₂Mg₂O₅ and GaN(0001), with two interfaces", "formula": "Al30Ga120Mg30H18N120O84", "method": "Quenched from the melt with the learned potential PET-MAD, and partly relaxed in r²SCAN with the channel's inner planes held. The barriers use this stack's line-up, HSE06 edges for the channel, and dielectric-dependent PBE0 edges for the vibrating glass. The channel is two mirrored halves, whose backs are capped with hydrogen and face each other across a gap.", "check_against_measurements": {"summary": "Barriers for holes were compared with 18 photoemission values from three groups, mostly of simple oxides on GaN. A change of insulator within one group's values was 0.63 eV off, against 1.03 eV for predicting no change, but among the metal oxides alone it was hardly better than predicting no change. Barriers for electrons failed the same check (1.6 eV off, no better than no change), and oxynitrides, the interface's own dipole and the other properties are unchecked.", "properties": {"barrier for holes": {"bar": "missed, with an error in a change of 0.63 eV, where 0.5 was allowed and predicting no change gives 1.03", "least_change_taken_as_resolved": "0.65 eV"}}, "failed": {"barrier for electrons": "an error in a change of 1.63 eV, against a bar of 0.50 and 1.60 for predicting no change"}}, "known_limit": "Against 12 measured cases on GaN and SiC, ten of this method's conduction edges were within about 0.8 eV, as often high as low. MgO's was about 3 eV too low, and that of an oxide of Al and Ti 1.5 eV too high. So a change in the barrier for electrons between insulators was no better than predicting none.", "caveats": ["By our own rule, a cell is partly crystallised if its cations' strongest Bragg peak is over half a perfect crystal's. Glassy ones have 0.15 to 0.4 of it, and some lie between.", "The hybrid's gaps of these glasses can miss those of real films by about 2 eV either way. Silica's is 9.9 eV against a measured 8.9 (Afanas'ev and Stesmans, 2000), and MgO's barriers on GaN are 2.3 eV for holes and 0.1 for electrons, against a measured 1.2 and 2.8 (Supardan and colleagues, 2019)."], "against_photoemission": "This very pair wasn't compared. In the check's Al₂O₃ on GaN, the insulator's conduction edge over the channel's valence edge is 0.13 eV above the median of 3 series of measurements (whose values span 0.8 eV), and the barrier for holes is within 0.1 eV of the median of 2 series of measurements (whose values span 0.8 eV). In the check's Al₀.₆₄Ti₀.₃₆O₁.₆₈ on GaN, the insulator's conduction edge over the channel's valence edge is 1.55 eV above one group's measured value, and the barrier for holes is 0.66 eV above one group's measured value. In the check's MgO on GaN, the insulator's conduction edge over the channel's valence edge is 2.91 eV below one group's measured value, and the barrier for holes is 1.12 eV above one group's measured value. This design may miss by another amount.", "quench_ps": 13.8, "partly_crystallised": false, "strongest_bragg_peak_of_the_cations": 0.357, "barriers_ev": {"electrons": 1.221, "holes": 2.216}, "r2scan_gap_at_one_k_point_ev": 2.256, "largest_force_left_ev_angstrom": 0.08, "structure_from_learned_potential": {"lattice_angstrom": [[9.567, 5.524, 0.0], [-9.567, 5.524, 0.0], [0.0, 0.0, 45.97]], "sites_fractional": [["Ga", 0.9989, 0.4952, 0.6092], ["Ga", 0.1672, 0.8303, 0.6117], ["Ga", 0.0003, 0.9934, 0.6116], ["Ga", 0.1667, 0.3326, 0.61], ["Ga", 0.3346, 0.6623, 0.6122], ["Ga", 0.3326, 0.1629, 0.6096], ["Ga", 0.5013, 0.4987, 0.6093], ["Ga", 0.6696, 0.8272, 0.6105], ["Ga", 0.4961, 0.9944, 0.6114], ["Ga", 0.6683, 0.3315, 0.6095], ["Ga", 0.8352, 0.6619, 0.608], ["Ga", 0.836, 0.1648, 0.61], ["N", 0.169, 0.6647, 0.5976], ["N", 0.3317, 0.9951, 0.5964], ["N", 0.1647, 0.1632, 0.597], ["N", 0.3341, 0.4985, 0.5963], ["N", 0.5012, 0.8296, 0.5977], ["N", 0.4997, 0.3303, 0.5963], ["N", 0.6684, 0.6629, 0.5954], ["N", 0.8349, 0.9961, 0.597], ["N", 0.6647, 0.1607, 0.5971], ["N", 0.834, 0.4953, 0.5948], ["N", 0.0033, 0.8308, 0.5962], ["N", 0.0006, 0.3307, 0.5955], ["Ga", 0.1674, 0.6668, 0.5545], ["Ga", 0.3331, 0.9989, 0.554], ["Ga", 0.1661, 0.1661, 0.5542], ["Ga", 0.3333, 0.5002, 0.5539], ["Ga", 0.4999, 0.8328, 0.5546], ["Ga", 0.5001, 0.333, 0.5538], ["Ga", 0.6667, 0.6665, 0.5534], ["Ga", 0.8338, 0.9993, 0.5542], ["Ga", 0.6664, 0.1657, 0.5542], ["Ga", 0.8334, 0.4994, 0.5531], ["Ga", 0.0012, 0.8338, 0.5538], ["Ga", 0.0001, 0.333, 0.5535], ["N", 0.0, 0.5, 0.5399], ["N", 0.1667, 0.8333, 0.5399], ["N", 0.0, 0.0, 0.5399], ["N", 0.1667, 0.3333, 0.5399], ["N", 0.3333, 0.6667, 0.5399], ["N", 0.3333, 0.1667, 0.5399], ["N", 0.5, 0.5, 0.5399], ["N", 0.6667, 0.8333, 0.5399], ["N", 0.5, 0.0, 0.5399], ["N", 0.6667, 0.3333, 0.5399], ["N", 0.8333, 0.6667, 0.5399], ["N", 0.8333, 0.1667, 0.5399], ["Ga", 0.0, 0.5, 0.4973], ["Ga", 0.1667, 0.8333, 0.4973], ["Ga", 0.0, 0.0, 0.4973], ["Ga", 0.1667, 0.3333, 0.4973], ["Ga", 0.3333, 0.6667, 0.4973], ["Ga", 0.3333, 0.1667, 0.4973], ["Ga", 0.5, 0.5, 0.4973], ["Ga", 0.6667, 0.8333, 0.4973], ["Ga", 0.5, 0.0, 0.4973], ["Ga", 0.6667, 0.3333, 0.4973], ["Ga", 0.8333, 0.6667, 0.4973], ["Ga", 0.8333, 0.1667, 0.4973], ["N", 0.1667, 0.6667, 0.4834], ["N", 0.3333, 1.0, 0.4834], ["N", 0.1667, 0.1667, 0.4834], ["N", 0.3333, 0.5, 0.4834], ["N", 0.5, 0.8333, 0.4834], ["N", 0.5, 0.3333, 0.4834], ["N", 0.6667, 0.6667, 0.4834], ["N", 0.8333, 1.0, 0.4834], ["N", 0.6667, 0.1667, 0.4834], ["N", 0.8333, 0.5, 0.4834], ["N", 0.0, 0.8333, 0.4834], ["N", 1.0, 0.3333, 0.4834], ["Ga", 0.1667, 0.6667, 0.4409], ["Ga", 0.3333, 1.0, 0.4409], ["Ga", 0.1667, 0.1667, 0.4409], ["Ga", 0.3333, 0.5, 0.4409], ["Ga", 0.5, 0.8333, 0.4409], ["Ga", 0.5, 0.3333, 0.4409], ["Ga", 0.6667, 0.6667, 0.4409], ["Ga", 0.8333, 1.0, 0.4409], ["Ga", 0.6667, 0.1667, 0.4409], ["Ga", 0.8333, 0.5, 0.4409], ["Ga", 0.0, 0.8333, 0.4409], ["Ga", 1.0, 0.3333, 0.4409], ["N", 0.0, 0.5, 0.4269], ["N", 0.1667, 0.8333, 0.4269], ["N", 0.0, 0.0, 0.4269], ["N", 0.1667, 0.3333, 0.4269], ["N", 0.3333, 0.6667, 0.4269], ["N", 0.3333, 0.1667, 0.4269], ["N", 0.5, 0.5, 0.4269], ["N", 0.6667, 0.8333, 0.4269], ["N", 0.5, 0.0, 0.4269], ["N", 0.6667, 0.3333, 0.4269], ["N", 0.8333, 0.6667, 0.4269], ["N", 0.8333, 0.1667, 0.4269], ["Ga", 0.0, 0.5, 0.3844], ["Ga", 0.1667, 0.8333, 0.3844], ["Ga", 0.0, 0.0, 0.3844], ["Ga", 0.1667, 0.3333, 0.3844], ["Ga", 0.3333, 0.6667, 0.3844], ["Ga", 0.3333, 0.1667, 0.3844], ["Ga", 0.5, 0.5, 0.3844], ["Ga", 0.6667, 0.8333, 0.3844], ["Ga", 0.5, 0.0, 0.3844], ["Ga", 0.6667, 0.3333, 0.3844], ["Ga", 0.8333, 0.6667, 0.3844], ["Ga", 0.8333, 0.1667, 0.3844], ["N", 0.1667, 0.6667, 0.3704], ["N", 0.3333, 1.0, 0.3704], ["N", 0.1667, 0.1667, 0.3704], ["N", 0.3333, 0.5, 0.3704], ["N", 0.5, 0.8333, 0.3704], ["N", 0.5, 0.3333, 0.3704], ["N", 0.6667, 0.6667, 0.3704], ["N", 0.8333, 1.0, 0.3704], ["N", 0.6667, 0.1667, 0.3704], ["N", 0.8333, 0.5, 0.3704], ["N", 0.0, 0.8333, 0.3704], ["N", 1.0, 0.3333, 0.3704], ["H", 0.3333, 1.0, 0.3482], ["H", 0.1667, 0.1667, 0.3482], ["H", 0.3333, 0.5, 0.3482], ["H", 0.5, 0.8333, 0.3482], ["H", 0.6667, 0.6667, 0.3482], ["H", 0.6667, 0.1667, 0.3482], ["H", 0.8333, 0.5, 0.3482], ["H", 0.0, 0.8333, 0.3482], ["H", 1.0, 0.3333, 0.3482], ["Ga", 0.9987, 0.499, 0.9981], ["Ga", 0.1671, 0.8377, 0.9996], ["Ga", 0.0004, 0.0021, 0.0007], ["Ga", 0.1657, 0.3328, 0.9998], ["Ga", 0.3374, 0.6677, 0.9991], ["Ga", 0.3315, 0.1703, 0.0002], ["Ga", 0.5018, 0.5034, 0.0004], ["Ga", 0.6698, 0.8376, 0.0019], ["Ga", 0.4959, 0.9987, 0.0009], ["Ga", 0.6635, 0.331, 0.0001], ["Ga", 0.8342, 0.6661, 0.0021], ["Ga", 0.8334, 0.1707, 0.0012], ["N", 0.1677, 0.669, 0.0113], ["N", 0.3306, 0.002, 0.0141], ["N", 0.1657, 0.1664, 0.0145], ["N", 0.3332, 0.5007, 0.0138], ["N", 0.4995, 0.8344, 0.0143], ["N", 0.4989, 0.3351, 0.0137], ["N", 0.6687, 0.669, 0.0147], ["N", 0.8359, 0.0041, 0.0145], ["N", 0.663, 0.1651, 0.0144], ["N", 0.8326, 0.4967, 0.0139], ["N", 0.0018, 0.8358, 0.0144], ["N", 0.0004, 0.3371, 0.0143], ["Ga", 0.1666, 0.6665, 0.0555], ["Ga", 0.3327, 0.0002, 0.0566], ["Ga", 0.1667, 0.1667, 0.0567], ["Ga", 0.333, 0.4999, 0.0563], ["Ga", 0.4996, 0.8333, 0.0567], ["Ga", 0.4999, 0.3335, 0.0564], ["Ga", 0.6666, 0.6665, 0.0569], ["Ga", 0.8341, 0.0007, 0.0569], ["Ga", 0.6662, 0.1665, 0.0566], ["Ga", 0.8334, 0.4988, 0.0563], ["Ga", 0.0007, 0.834, 0.0568], ["Ga", 0.0003, 0.3342, 0.0564], ["N", 0.0, 0.5, 0.0704], ["N", 0.1667, 0.8333, 0.0704], ["N", 0.0, 0.0, 0.0704], ["N", 0.1667, 0.3333, 0.0704], ["N", 0.3333, 0.6667, 0.0704], ["N", 0.3333, 0.1667, 0.0704], ["N", 0.5, 0.5, 0.0704], ["N", 0.6667, 0.8333, 0.0704], ["N", 0.5, 0.0, 0.0704], ["N", 0.6667, 0.3333, 0.0704], ["N", 0.8333, 0.6667, 0.0704], ["N", 0.8333, 0.1667, 0.0704], ["Ga", 0.0, 0.5, 0.113], ["Ga", 0.1667, 0.8333, 0.113], ["Ga", 0.0, 0.0, 0.113], ["Ga", 0.1667, 0.3333, 0.113], ["Ga", 0.3333, 0.6667, 0.113], ["Ga", 0.3333, 0.1667, 0.113], ["Ga", 0.5, 0.5, 0.113], ["Ga", 0.6667, 0.8333, 0.113], ["Ga", 0.5, 0.0, 0.113], ["Ga", 0.6667, 0.3333, 0.113], ["Ga", 0.8333, 0.6667, 0.113], ["Ga", 0.8333, 0.1667, 0.113], ["N", 0.1667, 0.6667, 0.1269], ["N", 0.3333, 1.0, 0.1269], ["N", 0.1667, 0.1667, 0.1269], ["N", 0.3333, 0.5, 0.1269], ["N", 0.5, 0.8333, 0.1269], ["N", 0.5, 0.3333, 0.1269], ["N", 0.6667, 0.6667, 0.1269], ["N", 0.8333, 1.0, 0.1269], ["N", 0.6667, 0.1667, 0.1269], ["N", 0.8333, 0.5, 0.1269], ["N", 0.0, 0.8333, 0.1269], ["N", 1.0, 0.3333, 0.1269], ["Ga", 0.1667, 0.6667, 0.1695], ["Ga", 0.3333, 1.0, 0.1695], ["Ga", 0.1667, 0.1667, 0.1695], ["Ga", 0.3333, 0.5, 0.1695], ["Ga", 0.5, 0.8333, 0.1695], ["Ga", 0.5, 0.3333, 0.1695], ["Ga", 0.6667, 0.6667, 0.1695], ["Ga", 0.8333, 1.0, 0.1695], ["Ga", 0.6667, 0.1667, 0.1695], ["Ga", 0.8333, 0.5, 0.1695], ["Ga", 0.0, 0.8333, 0.1695], ["Ga", 1.0, 0.3333, 0.1695], ["N", 0.0, 0.5, 0.1834], ["N", 0.1667, 0.8333, 0.1834], ["N", 0.0, 0.0, 0.1834], ["N", 0.1667, 0.3333, 0.1834], ["N", 0.3333, 0.6667, 0.1834], ["N", 0.3333, 0.1667, 0.1834], ["N", 0.5, 0.5, 0.1834], ["N", 0.6667, 0.8333, 0.1834], ["N", 0.5, 0.0, 0.1834], ["N", 0.6667, 0.3333, 0.1834], ["N", 0.8333, 0.6667, 0.1834], ["N", 0.8333, 0.1667, 0.1834], ["Ga", 0.0, 0.5, 0.226], ["Ga", 0.1667, 0.8333, 0.226], ["Ga", 0.0, 0.0, 0.226], ["Ga", 0.1667, 0.3333, 0.226], ["Ga", 0.3333, 0.6667, 0.226], ["Ga", 0.3333, 0.1667, 0.226], ["Ga", 0.5, 0.5, 0.226], ["Ga", 0.6667, 0.8333, 0.226], ["Ga", 0.5, 0.0, 0.226], ["Ga", 0.6667, 0.3333, 0.226], ["Ga", 0.8333, 0.6667, 0.226], ["Ga", 0.8333, 0.1667, 0.226], ["N", 0.1667, 0.6667, 0.2399], ["N", 0.3333, 1.0, 0.2399], ["N", 0.1667, 0.1667, 0.2399], ["N", 0.3333, 0.5, 0.2399], ["N", 0.5, 0.8333, 0.2399], ["N", 0.5, 0.3333, 0.2399], ["N", 0.6667, 0.6667, 0.2399], ["N", 0.8333, 1.0, 0.2399], ["N", 0.6667, 0.1667, 0.2399], ["N", 0.8333, 0.5, 0.2399], ["N", 0.0, 0.8333, 0.2399], ["N", 1.0, 0.3333, 0.2399], ["H", 0.3333, 1.0, 0.2621], ["H", 0.1667, 0.1667, 0.2621], ["H", 0.3333, 0.5, 0.2621], ["H", 0.5, 0.8333, 0.2621], ["H", 0.6667, 0.6667, 0.2621], ["H", 0.6667, 0.1667, 0.2621], ["H", 0.8333, 0.5, 0.2621], ["H", 0.0, 0.8333, 0.2621], ["H", 1.0, 0.3333, 0.2621], ["O", 0.3697, 0.2198, 0.8575], ["Al", 0.6699, 0.503, 0.7658], ["Al", 0.0241, 0.8952, 0.8849], ["O", 0.3269, 0.169, 0.9592], ["Al", 0.4832, 0.7425, 0.8835], ["Al", 0.7727, 0.5887, 0.8281], ["Al", 0.1583, 0.4898, 0.7307], ["O", 0.3951, 0.916, 0.7127], ["O", 0.8699, 0.2702, 0.8087], ["O", 0.846, 0.3412, 0.6906], ["O", 0.6581, 0.3277, 0.9596], ["O", 0.1706, 0.8685, 0.9563], ["Mg", 0.517, 0.8272, 0.6721], ["O", 0.833, 0.0009, 0.7484], ["O", 0.1586, 0.1522, 0.7478], ["O", 0.68, 0.3442, 0.6494], ["Al", 0.3378, 0.0171, 0.6709], ["O", 0.3135, 0.8237, 0.8327], ["Mg", 0.822, 0.4971, 0.9422], ["O", 0.366, 0.1261, 0.7447], ["Mg", 0.5163, 0.6168, 0.8379], ["Mg", 0.1416, 0.1637, 0.9364], ["Al", 0.3361, 0.4639, 0.7853], ["Mg", 0.5063, 0.3388, 0.6719], ["O", 0.6653, 0.4583, 0.8027], ["O", 0.863, 0.5294, 0.8495], ["Al", 0.9964, 0.3203, 0.6724], ["Al", 0.3791, 0.8079, 0.7412], ["Al", 0.0553, 0.5097, 0.8856], ["Mg", 0.5156, 0.2791, 0.8245], ["Mg", 0.8445, 0.9965, 0.6736], ["O", 0.1657, 0.8319, 0.6538], ["O", 0.4225, 0.1081, 0.9106], ["O", 0.3644, 0.3445, 0.8077], ["O", 0.6672, 0.8373, 0.9618], ["O", 0.4371, 0.6378, 0.8013], ["Al", 0.7741, 0.9207, 0.8443], ["Mg", 0.8563, 0.8538, 0.7709], ["O", 0.6857, 0.4623, 0.9095], ["O", 0.1162, 0.1114, 0.8152], ["O", 0.5848, 0.0073, 0.8089], ["O", 0.8331, 0.7841, 0.6941], ["Al", 0.1869, 0.0163, 0.7327], ["Mg", 0.3409, 0.3189, 0.7318], ["O", 0.57, 0.7037, 0.9108], ["O", 0.4981, 0.1669, 0.691], ["O", 0.0882, 0.6233, 0.7931], ["O", 0.3297, 0.322, 0.9093], ["O", 0.1547, 0.0385, 0.9045], ["Mg", 0.1465, 0.6429, 0.6718], ["O", 0.1377, 0.5924, 0.8531], ["O", 0.9979, 0.358, 0.7458], ["Mg", 0.5879, 0.8421, 0.793], ["Mg", 0.0025, 0.4218, 0.786], ["Al", 0.8165, 0.6302, 0.7167], ["O", 0.8454, 0.656, 0.6479], ["Mg", 0.0304, 0.6656, 0.8301], ["Mg", 0.7118, 0.6445, 0.8956], ["O", 0.6284, 0.21, 0.8512], ["Mg", 0.2525, 0.6221, 0.8182], ["Mg", 0.823, 0.0049, 0.9425], ["Al", 0.3379, 0.4959, 0.6724], ["O", 0.3848, 0.1014, 0.8066], ["Al", 0.4046, 0.9578, 0.8073], ["O", 0.8732, 0.6712, 0.9632], ["Mg", 0.2724, 0.1518, 0.7835], ["O", 0.475, 0.9828, 0.6521], ["O", 0.9994, 0.9719, 0.6522], ["O", 0.2025, 0.6664, 0.7384], ["O", 0.7366, 0.6775, 0.7493], ["Al", 0.9899, 0.8279, 0.9461], ["O", 0.7891, 0.4832, 0.7435], ["O", 0.4736, 0.0088, 0.9611], ["O", 0.5041, 0.5101, 0.6496], ["O", 0.5185, 0.5269, 0.9603], ["Mg", 0.9983, 0.1719, 0.736], ["O", 0.3384, 0.347, 0.6913], ["O", 0.3302, 0.1539, 0.6497], ["Mg", 0.7422, 0.3863, 0.876], ["O", 0.3944, 0.8375, 0.8884], ["O", 0.8492, 0.1717, 0.6499], ["O", 0.4952, 0.4497, 0.7568], ["O", 0.6486, 0.1287, 0.7397], ["O", 0.0886, 0.8645, 0.7549], ["O", 0.9892, 0.4871, 0.6496], ["O", 0.3616, 0.6719, 0.9584], ["Al", 0.3374, 0.0242, 0.9449], ["O", 0.8944, 0.3518, 0.8909], ["Al", 0.2283, 0.7728, 0.8696], ["O", 0.1429, 0.3049, 0.9615], ["O", 0.5046, 0.6462, 0.694], ["O", 0.3344, 0.8606, 0.7741], ["Al", 0.9848, 0.8082, 0.6705], ["O", 0.8212, 0.1677, 0.9613], ["O", 0.1611, 0.2988, 0.859], ["O", 0.1853, 0.9981, 0.6952], ["O", 0.9101, 0.7852, 0.9115], ["O", 0.677, 0.986, 0.694], ["O", 0.1626, 0.4828, 0.6929], ["O", 0.1692, 0.4199, 0.8022], ["Al", 0.6848, 0.9875, 0.7319], ["Mg", 0.1691, 0.1702, 0.6728], ["Mg", 0.022, 0.917, 0.8271], ["O", 0.6754, 0.8117, 0.6508], ["O", 0.1677, 0.3449, 0.6501], ["Mg", 0.0023, 0.3208, 0.9401], ["O", 0.987, 0.9804, 0.9593], ["O", 0.5428, 0.8195, 0.7484], ["O", 0.683, 0.5148, 0.6909], ["O", 0.3785, 0.5698, 0.8689], ["Mg", 0.5103, 0.3686, 0.9374], ["O", 0.1159, 0.6756, 0.9026], ["Mg", 0.6743, 0.1643, 0.6714], ["Al", 0.2629, 0.4139, 0.8877], ["O", 0.6005, 0.8167, 0.8545], ["O", 0.334, 0.6547, 0.6533], ["O", 0.82, 0.1024, 0.8524], ["Mg", 0.5228, 0.0452, 0.8831], ["Mg", 0.6503, 0.1526, 0.944], ["Mg", 0.1893, 0.6257, 0.9368], ["O", 0.1117, 0.8436, 0.8591], ["Al", 0.2516, 0.243, 0.8364], ["Al", 0.8333, 0.4856, 0.6692], ["Al", 0.1469, 0.7492, 0.7659], ["Al", 0.5242, 0.6825, 0.9476], ["Mg", 0.8103, 0.3252, 0.7317], ["O", 0.6649, 0.6022, 0.8537], ["O", 0.9583, 0.1486, 0.914], ["O", 0.2959, 0.4786, 0.7475], ["Mg", 0.5338, 0.6296, 0.7354], ["O", 0.7735, 0.8865, 0.807], ["O", 0.0048, 0.1806, 0.6936], ["O", 0.9148, 0.9187, 0.8609], ["Mg", 0.0213, 0.2434, 0.8251], ["O", 0.1574, 0.4608, 0.9087], ["O", 0.9116, 0.7352, 0.8096], ["O", 0.6835, 0.0845, 0.9068], ["Al", 0.6601, 0.6574, 0.6717], ["Al", 0.8476, 0.1694, 0.8898], ["Al", 0.4854, 0.095, 0.7252], ["O", 0.0003, 0.4934, 0.9568], ["Al", 0.7202, 0.1551, 0.8271], ["Al", 0.3214, 0.1713, 0.893], ["O", 0.9662, 0.6473, 0.6938]]}, "structure_after_r2scan": {"lattice_angstrom": [[9.567, 5.524, 0.0], [-9.567, 5.524, 0.0], [0.0, 0.0, 45.97]], "sites_fractional": [["Ga", 0.9988, 0.4972, 0.6093], ["Ga", 0.1673, 0.8329, 0.6116], ["Ga", 0.9997, 0.9956, 0.6113], ["Ga", 0.1663, 0.3348, 0.6098], ["Ga", 0.3339, 0.6644, 0.6121], ["Ga", 0.3316, 0.1645, 0.6096], ["Ga", 0.501, 0.501, 0.6095], ["Ga", 0.669, 0.8292, 0.6106], ["Ga", 0.4958, 0.9966, 0.6112], ["Ga", 0.6681, 0.3342, 0.6095], ["Ga", 0.8364, 0.6643, 0.6082], ["Ga", 0.8354, 0.1669, 0.6099], ["N", 0.1685, 0.6669, 0.5975], ["N", 0.3315, 0.9973, 0.5963], ["N", 0.1643, 0.1654, 0.5969], ["N", 0.334, 0.5007, 0.5962], ["N", 0.5009, 0.8314, 0.5977], ["N", 0.4991, 0.3323, 0.5964], ["N", 0.669, 0.665, 0.5957], ["N", 0.8341, 0.9979, 0.597], ["N", 0.6644, 0.1633, 0.5971], ["N", 0.8343, 0.4974, 0.5949], ["N", 0.0035, 0.8334, 0.5961], ["N", 0.0002, 0.3328, 0.5954], ["Ga", 0.1673, 0.6672, 0.5545], ["Ga", 0.333, 0.9993, 0.554], ["Ga", 0.1659, 0.1664, 0.5543], ["Ga", 0.3333, 0.5005, 0.554], ["Ga", 0.5, 0.833, 0.5547], ["Ga", 0.4999, 0.3333, 0.5539], ["Ga", 0.6669, 0.6666, 0.5536], ["Ga", 0.8337, 0.9996, 0.5543], ["Ga", 0.6661, 0.1659, 0.5543], ["Ga", 0.8335, 0.4995, 0.5532], ["Ga", 0.0012, 0.834, 0.5539], ["Ga", 0.0001, 0.3333, 0.5535], ["N", 0.0, 0.5, 0.5399], ["N", 0.1667, 0.8333, 0.5399], ["N", 0.0, 0.0, 0.5399], ["N", 0.1667, 0.3333, 0.5399], ["N", 0.3333, 0.6667, 0.5399], ["N", 0.3333, 0.1667, 0.5399], ["N", 0.5, 0.5, 0.5399], ["N", 0.6667, 0.8333, 0.5399], ["N", 0.5, 0.0, 0.5399], ["N", 0.6667, 0.3333, 0.5399], ["N", 0.8333, 0.6667, 0.5399], ["N", 0.8333, 0.1667, 0.5399], ["Ga", 0.0, 0.5, 0.4973], ["Ga", 0.1667, 0.8333, 0.4973], ["Ga", 0.0, 0.0, 0.4973], ["Ga", 0.1667, 0.3333, 0.4973], ["Ga", 0.3333, 0.6667, 0.4973], ["Ga", 0.3333, 0.1667, 0.4973], ["Ga", 0.5, 0.5, 0.4973], ["Ga", 0.6667, 0.8333, 0.4973], ["Ga", 0.5, 0.0, 0.4973], ["Ga", 0.6667, 0.3333, 0.4973], ["Ga", 0.8333, 0.6667, 0.4973], ["Ga", 0.8333, 0.1667, 0.4973], ["N", 0.1667, 0.6667, 0.4834], ["N", 0.3333, 1.0, 0.4834], ["N", 0.1667, 0.1667, 0.4834], ["N", 0.3333, 0.5, 0.4834], ["N", 0.5, 0.8333, 0.4834], ["N", 0.5, 0.3333, 0.4834], ["N", 0.6667, 0.6667, 0.4834], ["N", 0.8333, 1.0, 0.4834], ["N", 0.6667, 0.1667, 0.4834], ["N", 0.8333, 0.5, 0.4834], ["N", 0.0, 0.8333, 0.4834], ["N", 1.0, 0.3333, 0.4834], ["Ga", 0.1667, 0.6667, 0.4409], ["Ga", 0.3333, 1.0, 0.4409], ["Ga", 0.1667, 0.1667, 0.4409], ["Ga", 0.3333, 0.5, 0.4409], ["Ga", 0.5, 0.8333, 0.4409], ["Ga", 0.5, 0.3333, 0.4409], ["Ga", 0.6667, 0.6667, 0.4409], ["Ga", 0.8333, 1.0, 0.4409], ["Ga", 0.6667, 0.1667, 0.4409], ["Ga", 0.8333, 0.5, 0.4409], ["Ga", 0.0, 0.8333, 0.4409], ["Ga", 1.0, 0.3333, 0.4409], ["N", 0.0, 0.5, 0.4269], ["N", 0.1667, 0.8333, 0.4269], ["N", 0.0, 0.0, 0.4269], ["N", 0.1667, 0.3333, 0.4269], ["N", 0.3333, 0.6667, 0.4269], ["N", 0.3333, 0.1667, 0.4269], ["N", 0.5, 0.5, 0.4269], ["N", 0.6667, 0.8333, 0.4269], ["N", 0.5, 0.0, 0.4269], ["N", 0.6667, 0.3333, 0.4269], ["N", 0.8333, 0.6667, 0.4269], ["N", 0.8333, 0.1667, 0.4269], ["Ga", 0.0, 0.5, 0.3844], ["Ga", 0.1667, 0.8333, 0.3844], ["Ga", 0.0, 0.0, 0.3844], ["Ga", 0.1667, 0.3333, 0.3844], ["Ga", 0.3333, 0.6667, 0.3844], ["Ga", 0.3333, 0.1667, 0.3844], ["Ga", 0.5, 0.5, 0.3844], ["Ga", 0.6667, 0.8333, 0.3844], ["Ga", 0.5, 0.0, 0.3844], ["Ga", 0.6667, 0.3333, 0.3844], ["Ga", 0.8333, 0.6667, 0.3844], ["Ga", 0.8333, 0.1667, 0.3844], ["N", 0.1667, 0.6667, 0.3704], ["N", 0.3333, 1.0, 0.3704], ["N", 0.1667, 0.1667, 0.3704], ["N", 0.3333, 0.5, 0.3704], ["N", 0.5, 0.8333, 0.3704], ["N", 0.5, 0.3333, 0.3704], ["N", 0.6667, 0.6667, 0.3704], ["N", 0.8333, 1.0, 0.3704], ["N", 0.6667, 0.1667, 0.3704], ["N", 0.8333, 0.5, 0.3704], ["N", 0.0, 0.8333, 0.3704], ["N", 1.0, 0.3333, 0.3704], ["H", 0.3333, 1.0, 0.3482], ["H", 0.1667, 0.1667, 0.3482], ["H", 0.3333, 0.5, 0.3482], ["H", 0.5, 0.8333, 0.3482], ["H", 0.6667, 0.6667, 0.3482], ["H", 0.6667, 0.1667, 0.3482], ["H", 0.8333, 0.5, 0.3482], ["H", 0.0, 0.8333, 0.3482], ["H", 1.0, 0.3333, 0.3482], ["Ga", 0.9988, 0.4992, 0.9978], ["Ga", 0.167, 0.8382, 0.9995], ["Ga", 0.0002, 0.002, 0.0005], ["Ga", 0.165, 0.3326, 0.9996], ["Ga", 0.3375, 0.6679, 0.9988], ["Ga", 0.3313, 0.1704, 0.0001], ["Ga", 0.5016, 0.5036, 0.0], ["Ga", 0.6696, 0.8377, 0.0017], ["Ga", 0.4956, 0.999, 0.0008], ["Ga", 0.6636, 0.3315, 0.9999], ["Ga", 0.8344, 0.6666, 0.0018], ["Ga", 0.8332, 0.1708, 0.001], ["N", 0.168, 0.6695, 0.0113], ["N", 0.3305, 0.0022, 0.0142], ["N", 0.1655, 0.1665, 0.0144], ["N", 0.3331, 0.5007, 0.0136], ["N", 0.4995, 0.8346, 0.0142], ["N", 0.499, 0.3357, 0.0136], ["N", 0.6688, 0.6692, 0.0146], ["N", 0.8358, 0.0042, 0.0144], ["N", 0.663, 0.1655, 0.0143], ["N", 0.833, 0.4975, 0.0138], ["N", 0.002, 0.8361, 0.0144], ["N", 0.0002, 0.3372, 0.0142], ["Ga", 0.1667, 0.6667, 0.0554], ["Ga", 0.3327, 0.0004, 0.0565], ["Ga", 0.1666, 0.1668, 0.0565], ["Ga", 0.3331, 0.4999, 0.0561], ["Ga", 0.4995, 0.8334, 0.0565], ["Ga", 0.4999, 0.3337, 0.0562], ["Ga", 0.6668, 0.6667, 0.0568], ["Ga", 0.8341, 0.0008, 0.0567], ["Ga", 0.6662, 0.1666, 0.0565], ["Ga", 0.8336, 0.499, 0.0562], ["Ga", 0.0008, 0.8342, 0.0567], ["Ga", 0.0004, 0.3343, 0.0563], ["N", 0.0, 0.5, 0.0704], ["N", 0.1667, 0.8333, 0.0704], ["N", 0.0, 0.0, 0.0704], ["N", 0.1667, 0.3333, 0.0704], ["N", 0.3333, 0.6667, 0.0704], ["N", 0.3333, 0.1667, 0.0704], ["N", 0.5, 0.5, 0.0704], ["N", 0.6667, 0.8333, 0.0704], ["N", 0.5, 0.0, 0.0704], ["N", 0.6667, 0.3333, 0.0704], ["N", 0.8333, 0.6667, 0.0704], ["N", 0.8333, 0.1667, 0.0704], ["Ga", 0.0, 0.5, 0.113], ["Ga", 0.1667, 0.8333, 0.113], ["Ga", 0.0, 0.0, 0.113], ["Ga", 0.1667, 0.3333, 0.113], ["Ga", 0.3333, 0.6667, 0.113], ["Ga", 0.3333, 0.1667, 0.113], ["Ga", 0.5, 0.5, 0.113], ["Ga", 0.6667, 0.8333, 0.113], ["Ga", 0.5, 0.0, 0.113], ["Ga", 0.6667, 0.3333, 0.113], ["Ga", 0.8333, 0.6667, 0.113], ["Ga", 0.8333, 0.1667, 0.113], ["N", 0.1667, 0.6667, 0.1269], ["N", 0.3333, 1.0, 0.1269], ["N", 0.1667, 0.1667, 0.1269], ["N", 0.3333, 0.5, 0.1269], ["N", 0.5, 0.8333, 0.1269], ["N", 0.5, 0.3333, 0.1269], ["N", 0.6667, 0.6667, 0.1269], ["N", 0.8333, 1.0, 0.1269], ["N", 0.6667, 0.1667, 0.1269], ["N", 0.8333, 0.5, 0.1269], ["N", 0.0, 0.8333, 0.1269], ["N", 1.0, 0.3333, 0.1269], ["Ga", 0.1667, 0.6667, 0.1695], ["Ga", 0.3333, 1.0, 0.1695], ["Ga", 0.1667, 0.1667, 0.1695], ["Ga", 0.3333, 0.5, 0.1695], ["Ga", 0.5, 0.8333, 0.1695], ["Ga", 0.5, 0.3333, 0.1695], ["Ga", 0.6667, 0.6667, 0.1695], ["Ga", 0.8333, 1.0, 0.1695], ["Ga", 0.6667, 0.1667, 0.1695], ["Ga", 0.8333, 0.5, 0.1695], ["Ga", 0.0, 0.8333, 0.1695], ["Ga", 1.0, 0.3333, 0.1695], ["N", 0.0, 0.5, 0.1834], ["N", 0.1667, 0.8333, 0.1834], ["N", 0.0, 0.0, 0.1834], ["N", 0.1667, 0.3333, 0.1834], ["N", 0.3333, 0.6667, 0.1834], ["N", 0.3333, 0.1667, 0.1834], ["N", 0.5, 0.5, 0.1834], ["N", 0.6667, 0.8333, 0.1834], ["N", 0.5, 0.0, 0.1834], ["N", 0.6667, 0.3333, 0.1834], ["N", 0.8333, 0.6667, 0.1834], ["N", 0.8333, 0.1667, 0.1834], ["Ga", 0.0, 0.5, 0.226], ["Ga", 0.1667, 0.8333, 0.226], ["Ga", 0.0, 0.0, 0.226], ["Ga", 0.1667, 0.3333, 0.226], ["Ga", 0.3333, 0.6667, 0.226], ["Ga", 0.3333, 0.1667, 0.226], ["Ga", 0.5, 0.5, 0.226], ["Ga", 0.6667, 0.8333, 0.226], ["Ga", 0.5, 0.0, 0.226], ["Ga", 0.6667, 0.3333, 0.226], ["Ga", 0.8333, 0.6667, 0.226], ["Ga", 0.8333, 0.1667, 0.226], ["N", 0.1667, 0.6667, 0.2399], ["N", 0.3333, 1.0, 0.2399], ["N", 0.1667, 0.1667, 0.2399], ["N", 0.3333, 0.5, 0.2399], ["N", 0.5, 0.8333, 0.2399], ["N", 0.5, 0.3333, 0.2399], ["N", 0.6667, 0.6667, 0.2399], ["N", 0.8333, 1.0, 0.2399], ["N", 0.6667, 0.1667, 0.2399], ["N", 0.8333, 0.5, 0.2399], ["N", 0.0, 0.8333, 0.2399], ["N", 1.0, 0.3333, 0.2399], ["H", 0.3333, 1.0, 0.2621], ["H", 0.1667, 0.1667, 0.2621], ["H", 0.3333, 0.5, 0.2621], ["H", 0.5, 0.8333, 0.2621], ["H", 0.6667, 0.6667, 0.2621], ["H", 0.6667, 0.1667, 0.2621], ["H", 0.8333, 0.5, 0.2621], ["H", 0.0, 0.8333, 0.2621], ["H", 1.0, 0.3333, 0.2621], ["O", 0.3686, 0.2169, 0.8573], ["Al", 0.6681, 0.5074, 0.7657], ["Al", 0.0253, 0.8944, 0.8846], ["O", 0.3268, 0.1695, 0.9592], ["Al", 0.4853, 0.7429, 0.8828], ["Al", 0.7735, 0.5847, 0.8279], ["Al", 0.1581, 0.4958, 0.7306], ["O", 0.3929, 0.9188, 0.712], ["O", 0.8716, 0.2692, 0.8085], ["O", 0.8451, 0.3463, 0.6904], ["O", 0.6591, 0.3289, 0.9596], ["O", 0.1705, 0.8706, 0.9565], ["Mg", 0.5132, 0.8316, 0.6722], ["O", 0.8297, 0.0049, 0.7477], ["O", 0.1554, 0.1556, 0.7473], ["O", 0.6802, 0.3504, 0.6494], ["Al", 0.3343, 0.0176, 0.6705], ["O", 0.3141, 0.8243, 0.8321], ["Mg", 0.8228, 0.4986, 0.9419], ["O", 0.3607, 0.1273, 0.7436], ["Mg", 0.5155, 0.6108, 0.8376], ["Mg", 0.1413, 0.1641, 0.9362], ["Al", 0.3404, 0.4661, 0.7847], ["Mg", 0.5048, 0.3429, 0.6718], ["O", 0.6653, 0.4574, 0.8021], ["O", 0.8644, 0.526, 0.8492], ["Al", 0.9944, 0.3247, 0.6722], ["Al", 0.3751, 0.8123, 0.7411], ["Al", 0.0562, 0.5103, 0.8853], ["Mg", 0.516, 0.28, 0.8243], ["Mg", 0.8422, 0.9992, 0.6737], ["O", 0.1697, 0.837, 0.6536], ["O", 0.4229, 0.1093, 0.9107], ["O", 0.366, 0.3464, 0.8079], ["O", 0.667, 0.8372, 0.9617], ["O", 0.4415, 0.6401, 0.8009], ["Al", 0.7758, 0.9222, 0.8441], ["Mg", 0.8582, 0.8603, 0.7692], ["O", 0.6864, 0.4629, 0.9095], ["O", 0.1168, 0.1123, 0.8148], ["O", 0.5857, 0.0081, 0.8085], ["O", 0.832, 0.789, 0.6936], ["Al", 0.1807, 0.0179, 0.7324], ["Mg", 0.3383, 0.3221, 0.7317], ["O", 0.5727, 0.7064, 0.9105], ["O", 0.4943, 0.1694, 0.6905], ["O", 0.0883, 0.6245, 0.7927], ["O", 0.329, 0.3214, 0.9091], ["O", 0.155, 0.0374, 0.9046], ["Mg", 0.1468, 0.6477, 0.6722], ["O", 0.1395, 0.5924, 0.8528], ["O", 0.9979, 0.3633, 0.7454], ["Mg", 0.5926, 0.8447, 0.793], ["Mg", 0.0039, 0.4229, 0.7861], ["Al", 0.8144, 0.6349, 0.7163], ["O", 0.8585, 0.6607, 0.6476], ["Mg", 0.0315, 0.6659, 0.8301], ["Mg", 0.7124, 0.6442, 0.895], ["O", 0.629, 0.21, 0.8511], ["Mg", 0.2548, 0.6232, 0.8177], ["Mg", 0.8227, 0.0042, 0.9423], ["Al", 0.3338, 0.4985, 0.6726], ["O", 0.3881, 0.1044, 0.8057], ["Al", 0.4051, 0.9594, 0.807], ["O", 0.8739, 0.6722, 0.963], ["Mg", 0.2727, 0.1524, 0.7831], ["O", 0.4735, 0.9867, 0.6518], ["O", 0.9977, 0.9758, 0.6518], ["O", 0.1986, 0.6713, 0.7378], ["O", 0.7322, 0.6813, 0.7488], ["Al", 0.9906, 0.8288, 0.9458], ["O", 0.7846, 0.4875, 0.7426], ["O", 0.4735, 0.0106, 0.9611], ["O", 0.5013, 0.5142, 0.6497], ["O", 0.519, 0.5275, 0.96], ["Mg", 0.9954, 0.1764, 0.7357], ["O", 0.3358, 0.3493, 0.691], ["O", 0.3259, 0.1545, 0.6496], ["Mg", 0.7422, 0.3859, 0.876], ["O", 0.397, 0.8383, 0.8875], ["O", 0.8473, 0.176, 0.6497], ["O", 0.4912, 0.4524, 0.7576], ["O", 0.646, 0.1338, 0.739], ["O", 0.0829, 0.8681, 0.7552], ["O", 0.9911, 0.49, 0.6497], ["O", 0.3621, 0.6714, 0.9582], ["Al", 0.3373, 0.0252, 0.9448], ["O", 0.8954, 0.3521, 0.8911], ["Al", 0.2304, 0.7733, 0.869], ["O", 0.1401, 0.3036, 0.9613], ["O", 0.5005, 0.65, 0.6943], ["O", 0.3294, 0.8644, 0.7737], ["Al", 0.9894, 0.8165, 0.6711], ["O", 0.8201, 0.1667, 0.9612], ["O", 0.1622, 0.299, 0.8587], ["O", 0.1741, 0.993, 0.6948], ["O", 0.9107, 0.7851, 0.9112], ["O", 0.6748, 0.99, 0.6938], ["O", 0.1625, 0.4866, 0.6928], ["O", 0.172, 0.422, 0.8014], ["Al", 0.6809, 0.9918, 0.7316], ["Mg", 0.1657, 0.1732, 0.6724], ["Mg", 0.0155, 0.9161, 0.8262], ["O", 0.6721, 0.8141, 0.6509], ["O", 0.1656, 0.3483, 0.6499], ["Mg", 0.001, 0.3205, 0.9396], ["O", 0.9865, 0.9801, 0.9593], ["O", 0.5394, 0.825, 0.7483], ["O", 0.6814, 0.5216, 0.6903], ["O", 0.3801, 0.5692, 0.8689], ["Mg", 0.5117, 0.3695, 0.9371], ["O", 0.1181, 0.6761, 0.9023], ["Mg", 0.6735, 0.1693, 0.6714], ["Al", 0.2627, 0.4136, 0.8875], ["O", 0.6024, 0.8134, 0.8537], ["O", 0.3324, 0.6578, 0.6532], ["O", 0.8186, 0.1017, 0.8525], ["Mg", 0.5226, 0.0467, 0.8828], ["Mg", 0.6503, 0.1532, 0.9437], ["Mg", 0.1897, 0.6245, 0.9364], ["O", 0.1129, 0.8435, 0.8589], ["Al", 0.2526, 0.2425, 0.8362], ["Al", 0.8355, 0.4928, 0.669], ["Al", 0.1422, 0.7517, 0.7659], ["Al", 0.5248, 0.683, 0.9471], ["Mg", 0.8099, 0.3315, 0.7316], ["O", 0.6633, 0.5942, 0.8535], ["O", 0.9575, 0.1479, 0.9139], ["O", 0.2979, 0.4875, 0.747], ["Mg", 0.5263, 0.6329, 0.736], ["O", 0.7819, 0.8928, 0.8067], ["O", 0.0021, 0.184, 0.6933], ["O", 0.9143, 0.9175, 0.8609], ["Mg", 0.0248, 0.2454, 0.8246], ["O", 0.1577, 0.4605, 0.9084], ["O", 0.9111, 0.7317, 0.8097], ["O", 0.6831, 0.0867, 0.9065], ["Al", 0.6533, 0.6616, 0.6726], ["Al", 0.8475, 0.1694, 0.8897], ["Al", 0.482, 0.0979, 0.7247], ["O", 0.0004, 0.4931, 0.9567], ["Al", 0.721, 0.1555, 0.8269], ["Al", 0.3208, 0.1709, 0.8929], ["O", 0.9663, 0.6529, 0.6943]]}, "definitions": "The barrier for holes is the channel's valence edge less the insulator's, and that for electrons is the insulator's conduction edge less the channel's. By our own rule, the glass's valence edge passes over one filled level for every 20 anions, which in oxides usually puts it 0.2 to 0.7 eV under the highest, and with nitrogen can put it further. Its conduction edge passes over up to as many empty levels that are spread over fewer than ten atoms.", "run_times": ["r²SCAN and HSE06 on the channel's crystal (4 atoms): 11 s on 16 vCPUs (Intel Xeon).", "melt, quench and vibrations of the glass with PET-MAD, 6 runs (126 atoms): 1,269 to 2,663 s each on 4 vCPUs (AMD EPYC, Intel Xeon).", "r²SCAN relaxation of the glass in the DFT code, 6 runs (126 atoms): 90 to 244 s each on 16 vCPUs (AMD EPYC, Intel Xeon).", "levels of the glass in the DFT code, once with HSE06 and twice with dielectric-dependent PBE0, 6 runs (126 atoms): 185 to 324 s each on 16 vCPUs (AMD EPYC).", "melt and quench of the insulator on the channel with PET-MAD, 10 runs (312 atoms): 692 to 1,332 s each on 16 vCPUs (AMD EPYC, Intel Xeon).", "r²SCAN relaxation of the stack in the DFT code, 10 runs (402 atoms): 285 to 746 s each on 16 vCPUs (AMD EPYC, Intel Xeon)."]}